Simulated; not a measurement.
{"formula": "Ag2SiTe3", "space_group": "Cc", "property": "point defect", "of": {"defect": "Te vacancy", "site": ["Te", "4a", 0.3884, 0.4161, 0.1143]}, "method": {"name": "r²SCAN+rVV10 supercell at one k-point, searched from several starting structures in PBEsol, corrected for its size, and set against HSE06's band edges", "program": "VASP 6.6.1, with our DFT code for the band edges and the permittivity, and pydefect 0.10.1 for the correction", "known_error": "Seven anion vacancies' levels were 0.6 eV from measured ones on average; formation energies were 0.5 eV off for Schottky and Frenkel pairs, nearly all in halides, and a like calculation of neutral oxygen vacancies was 0.8 eV off."}, "notes": ["Charges from +2 to −4 were calculated, in a supercell of 48 atoms whose images lie 11.4 Å apart. There, at one mean-value k-point, away from Γ, VASP relaxed 22 defect structures with PBEsol, and then, with r²SCAN+rVV10, the best at each charge that the defect held. A relaxation stops, often at its first step in the second functional, once it is predicted to gain under 4 meV more in the first or 8 meV in the second, and that gain is counted. One that runs out of steps may have up to 50 meV left. The size correction (after Kumagai and Oba) uses a static permittivity taken as 12.0 to 13.8 by axis. In our DFT code's perturbation theory with r²SCAN a polar vibration is too near zero in frequency to fix the permittivity, and that vibration is taken as real and very soft. Of three sites it is on the one that is lowest at a charge of +2, by 0.24 and 0.53 eV in PBEsol. Its other charges were started only there, and on another site its levels may differ.", "The remaining notes are on the crystal's structure and ground state.", "r²SCAN+rVV10 puts Cu's and Ag's filled d levels too high, so such a compound's gap is typically 0.6 to 1.1 eV too narrow, and can close.", "With spin–orbit coupling a gap in r²SCAN+rVV10 is usually too narrow, so it needn't be nearer the real one than the gap without."], "caution": "Some of these results are doubtful; see the notes after them.", "values": {"host_band_gap_eV": 1.11, "stable_charges": [0, -1], "transition_levels": [{"charges": "0/-1", "above_valence_band_eV": 0.95, "below_conduction_band_eV": 0.16}], "formation_energy_with_fermi_level_at_valence_band_top_eV": {"0": 1.11, "-1": 2.06, "-2": 3.32, "-3": 4.64, "-4": 5.74}, "formation_energy_with_fermi_level_in_mid_gap_eV": 1.11, "growth_for_these_energies": {"favours_the_defect": "most", "chemical_potentials_from_elements_at_0_K_eV": {"Te": -0.01}, "in_equilibrium_with": ["the phases into which the crystal would decompose, in its place", "solid SiTe₂ (structure by analogy)", "solid Si₂Te₃ from our own calculations"]}, "opposite_growth": {"chemical_potentials_from_elements_at_0_K_eV": {"Te": 0.0}, "in_equilibrium_with": ["the phases into which the crystal would decompose, in its place", "elemental Te"], "adds_to_formation_energy_eV": 0.01}, "unpaired_electrons": {"0": 0, "-1": 1}, "capture_of_a_carrier": {"charge_before": -1, "captures": "hole", "zero_phonon_line_eV": 0.95, "relaxation_energy_eV": 0.14, "mean_phonon_energy_meV": 16, "huang_rhys_factor": 8.5, "classical_barrier_to_nonradiative_capture_eV": 1.19, "emission_peak_if_radiative_eV": 0.81, "emission_width_at_300_K_eV": 0.2}}, "structure": {"cell": {"a": 7.431, "b": 13.48, "c": 7.399, "beta": 105.87}, "sites": [["Ag", "4a", 0, 0.0958, 0], ["Ag", "4a", 0.0325, 0.2654, 0.5385], ["Si", "4a", 0.0421, 0.42, 0.0421], ["Te", "4a", 0.3884, 0.4161, 0.1143], ["Te", "4a", 0.3988, 0.0695, 0.1777], ["Te", "4a", 0.4135, 0.2321, 0.6507]], "relaxed_in": "r²SCAN+rVV10", "starting_structure": "a guess, made by putting other elements into another crystal's structure, and relaxing or resizing it with learned potentials"}, "ground_state": {"method": "r²SCAN+rVV10", "program": "our DFT code", "energy_above_hull_meV_per_atom": 21, "magnetic_order": "none"}, "notes_on_the_results": {"notes": ["Aligned by the mean electrostatic potential, HSE06's valence-band top lies 0.27 eV below r²SCAN+rVV10's, and its conduction-band bottom 0.15 eV above r²SCAN+rVV10's, whose gap is 0.69 eV with the supercell's settings. These values leave out spin–orbit coupling, which narrows the ground state's gap by 0.15 eV. Unless it is said below, a deep level stays put while those edges move, so its depth changes by that edge's shift.", "At a charge of 0, one Ag atom nearby moves 1.8 Å towards the site, and then has 1 Si at 2.55 Å, 2 Ag at 2.74 to 2.92 Å and 1 Te at 2.79 Å, while one other Ag atom moves 1.3 Å towards the site. At a charge of −1, with one unpaired electron and 70% of the atoms' spin on one Si, three Te and three Ag, one Ag atom nearby moves 1.8 Å towards the site, and then has 1 Si at 2.57 Å, 2 Ag at 2.71 to 2.80 Å and 1 Te at 2.80 Å, while one other Ag atom moves 1.3 Å towards the site.", "At a charge of −2 it or the atoms near it can rearrange, but the best such structure that was found misses being stable by 0.15 eV where it comes nearest: one Ag atom nearby moves 1.3 Å towards the site, and then has 1 Si at 2.70 Å, 2 Ag at 2.83 Å and 3 Te at 2.89 to 3.13 Å, while 2 other Ag atoms move 1.0 to 1.3 Å towards the site.", "These energies put the crystal 21 meV per atom above its competing phases of other formulas, which is within the functional's error, so it is taken as level with them, which narrows the chemical potentials' range or fixes them.", "At a charge of −1 the defect can capture a hole from the valence-band top, which frees 0.95 eV. The atoms then move, by 4.3 amu^½ Å in mass-weighted distance, and give 0.14 eV to phonons, so the emission peaks at 0.81 eV. Of that relaxation, 0.02 eV is the correction for the cell's size, mostly for the ions' polarisation beyond it. The motion and its forces are only those within the cell. By the forces that set off that motion, the phonons' mean energy is 16 meV, and so the Huang–Rhys factor is 8.5. That makes the band 0.11 eV wide at half its height in the cold, and 0.20 eV at 300 K. The two states' parabolas cross 1.2 eV up, which is the classical barrier to capture without light. Any error in HSE06's gap passes into these energies. Stiff modes rule the phonons' mean energy, so the Huang–Rhys factor is a lower bound. In our tests in GaN, this method's emission peaks were 0.15 to 0.9 eV too low.", "At a charge of −2 and −4 at least one starting structure didn't settle, or rearranged the whole cell, and is left out.", "The size correction reaches 1.8 eV, so the energy at a charge of −4 is less sure. Only the nearest neighbours are listed, so longer bonds may be left out.", "The remaining notes are on the crystal's structure and ground state.", "Another structure of this formula, one built by analogy with a form of Ag₂SiS₃, in space group P2_1/c, lies 6 meV per atom below the crystal."]}, "run_times": {"this_property": ["Our DFT code, r²SCAN single point, 2 runs (12 atoms): 11 s (3×3×3 k-mesh) and 32 s (5×5×5 k-mesh) on 4 vCPUs (AMD EPYC).", "Our DFT code, r²SCAN single point with band energies (12 atoms, 80 k-points, bands at 104 k-points): 28 s on 16 vCPUs (AMD EPYC).", "Our DFT code, r²SCAN single point with band energies, 2 runs (12 atoms): 22 s (80 k-points, bands at 5 k-points) and 28 s (4×4×4 k-mesh, bands at 4 k-points) on 4 vCPUs (AMD EPYC).", "Our DFT code, HSE06 single point with band energies (12 atoms, 45 k-points, bands at 4 k-points): 5.4 min on 16 vCPUs (AMD EPYC).", "Our DFT code, HSE06 single point (12 atoms, 45 k-points): 2.6 min on 16 vCPUs (AMD EPYC).", "Our DFT code, r²SCAN DFPT Γ-point phonons, permittivity and Born charges with their ground state (12 atoms, 5×5×5 k-mesh, further k-points of its own for the field's response): 5.1 min on 16 vCPUs (AMD EPYC).", "pydefect, finite-size charge corrections, 24 runs: 2 to 3 s each on 4 vCPUs, summing to 50 s.", "Its runs, timed or not, include those on the perfect crystal, and any on an element, but not those behind its hull of competing phases."]}}